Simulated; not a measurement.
{"formula": "Ca3AuGa3Ge2", "space_group": "P-62m", "property": "relaxed structure and formation energy", "method": {"name": "r²SCAN", "program": "dft", "known_error": "On alloys and other crystals with few anions or none in our tests, it missed measured formation enthalpies by 0.05 eV per atom and volumes by 1.5% on average. Its competing phases and elements may have used one too. Put on one zero, their energies agreed within 0.13 meV per atom in nine of ten, but about one magnetic run in fifty ended in another state."}, "notes": ["A learned potential took the relaxation's first steps, and DFT finished it. No distortion of lower symmetry was looked for, except any that an order of spins or orbitals brings, so the crystal may be unstable against one.", "The values with spin–orbit coupling rest on a further run, with no atom moved. All the others leave it out.", "The hull is built from a list of measured and predicted phases of these elements, in the same method. Most of those were relaxed by a learned potential and then loosely by DFT, which in a few left the potential's cell as it was.", "In our tests the cohesive energies of 22 transition metals missed by 0.4 eV per atom on average, and a compound carries its elements' errors in proportion.", "The states at the Fermi level are averaged over about 0.1 eV.", "The formation energy is relative to fcc Ca, fcc Au, α-Ga and diamond Ge.", "Our list of phases has no other structure of this formula, so none was compared."], "structure": {"cell": {"a": 7.02, "c": 4.371}, "sites": [["Ca", "3f", 0.4241, 0, 0], ["Au", "1a", 0, 0, 0], ["Ga", "3g", 0.7584, 0, 0.5], ["Ge", "2d", "1/3", "2/3", 0.5]], "relaxed_in": "r²SCAN", "before_relaxation": {"source": "a calculated one from the Alexandria database", "space_group": "P-62m", "cell": {"a": 7.116, "c": 4.394}, "sites": [["Ca", "3f", 0.4242, 0, 0], ["Au", "1a", 0, 0, 0], ["Ga", "3g", 0.7576, 0, 0.5], ["Ge", "2d", "1/3", "2/3", 0.5]]}}, "values": {"formation_energy_eV_per_atom": -0.659, "energy_above_hull_meV_per_atom": 12, "cohesive_energy_eV_per_atom": 3.54, "band_gap_eV": 0.0, "states_at_fermi_level_per_eV_per_atom": 0.17, "unenhanced_sommerfeld_coefficient_mJ_per_K2_per_mol_of_atoms": 0.4, "density_g_per_cm3": 5.98, "volume_Å3_per_atom": 20.73, "magnetic_order": "none", "formation_energy_with_spin_orbit_eV_per_atom": -0.667, "band_gap_with_spin_orbit_eV": 0.0, "states_at_fermi_level_with_spin_orbit_per_eV_per_atom": 0.17, "dimensions_of_bonding": 3, "is_polar": false, "nearest_neighbours_Å": {"Ga–Ge": 2.72, "Au–Ga": 2.77, "Ca–Au": 2.98}, "neighbours": {"Ca": "1 Au at 2.98 Å, 4 Ge at 3.03 Å, 6 Ga (2 at 3.21 and 4 at 3.39 Å) and 4 Ca at 3.63 Å", "Au": "6 Ga at 2.77 Å and 3 Ca at 2.98 Å", "Ga": "2 Ge at 2.72 Å, 2 Au at 2.77 Å, 2 Ga at 2.94 Å and 6 Ca (2 at 3.21 and 4 at 3.39 Å)", "Ge": "3 Ga at 2.72 Å and 6 Ca at 3.03 Å"}, "lowest_mixture_of_other_formulas": [{"formula": "CaGaGe", "space_group": "P6_3/mmc", "share_of_atoms": 0.667, "formation_energy_eV_per_atom": -0.619, "structure_is_from": "the Materials Project"}, {"formula": "CaAuGa", "space_group": "Imm2", "share_of_atoms": 0.333, "formation_energy_eV_per_atom": -0.776, "structure_is_by_analogy": true}], "energy_above_that_mixture_meV_per_atom": 12}, "notes_on_the_results": {"notes": ["The CaAuGa in the mixture lies 7 meV per atom below a measured form, which is in space group Pnma (COD 1510615).", "No moments survive from a start with parallel spins.", "Its electrons could fill whole bands, but these overlap the next by at least 1.19 eV."]}, "run_times": {"relaxation_and_ground_state": ["The learned potential PET-MAD, first guess at the structure, which DFT may not use (9 atoms): 9 s on 4 vCPUs (Intel Xeon).", "r²SCAN single point, 4 runs (9 atoms): from 12 s (200 k-points, light settings) to 27 s (539 k-points) on 4 vCPUs (AMD EPYC), summing to 73 s.", "r²SCAN relaxation (9 atoms, 243 k-points, 5 steps): 26 s on 4 vCPUs (AMD EPYC).", "r²SCAN single point with band energies (9 atoms, 324 k-points, bands at 130 k-points): 17 s on 16 vCPUs (AMD EPYC).", "r²SCAN single point with density of states (9 atoms, 112 k-points, 896-point k-mesh for the density of states): 29 s on 4 vCPUs (AMD EPYC).", "r²SCAN+SOC single point with density of states (9 atoms, 112 k-points, 896-point k-mesh for the density of states): 31 s on 16 vCPUs (AMD EPYC).", "Together these used 22 vCPU-minutes."]}}